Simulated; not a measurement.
{"formula": "Ag7In2Ga2", "space_group": "C2/m", "property": "optical response and colour of a metal", "method": {"name": "r²SCAN", "program": "dft", "known_error": "In our tests on 21 metals, its reflectance near 633 nm missed the measured one by 4 percentage points in the median, but by 19 to 28 in copper, TiN and AuAl₂, and in an earlier test by 38 in VN."}, "notes": ["The spectrum is that of independent particles, without local fields or spin–orbit coupling. The free electrons' damping isn't calculated, but taken as 0.1 eV. The transitions between bands are smeared by 0.1 eV, and their lifetimes, which would smooth peaks and dips, are left out.", "A reflectance is a flat surface's at normal incidence, and the colour is that of its mirror reflection in daylight. They and ε are means over polarisations. The film is free-standing and has that mean ε, and the sunlight is AM1.5G. The sphere is far smaller than the wavelength, and a value for a range is a mean over photon energy.", "r²SCAN puts the filled d bands of Ag too high, so any transitions from them begin too low, in a true metal by some tenths of an eV.", "The lowest plasmon is taken as the first energy at which ε₁ rises through zero with an ε₂ under 2, or under 5 if that zero is sharp. The strongest peak of energy loss can lie far higher. Over 8 eV ε₁ often grazes zero, so the plasmon can be many eV wide, and another zero could have counted. Its energy hasn't been tested against measurement."], "structure": {"cell": {"a": 5.627, "b": 9.706, "c": 7.593, "beta": 94.95}, "sites": [["Ag", "2a", 0, 0, 0], ["Ag", "4i", 0.4722, 0, 0.1826], ["Ag", "8j", 0.1983, 0.2459, 0.1762], ["In", "4h", 0, 0.3298, 0.5], ["Ga", "4i", 0.05, 0, 0.6647]], "relaxed_in": "r²SCAN", "starting_structure": "a calculated one from the Alexandria database"}, "values": {"unscreened_plasma_energy_of_free_electrons_eV": 5.69, "least_unscreened_plasma_energy_over_polarisations_eV": 5.29, "polarisation_of_plasmon_and_onset": "in the direction in which the crystal conducts best", "lowest_plasmon_eV": 9.83, "interband_onset_eV": null, "reflectance_percent": {"450 nm": 75, "550 nm": 78, "633 nm": 78, "650 nm": 78}, "permittivity_at_633_nm": {"ε1": -23, "ε2": 22}, "interband_ε2": {"0.5 eV": 106, "0.75 eV": 72, "1 eV": 54, "1.25 eV": 49, "1.5 eV": 38, "2 eV": 21, "3 eV": 7.3, "5 eV": 3.3}, "plasmonic_quality_−ε1/ε2_at_633_nm": 1.0, "colour_CIELAB": {"L*": 91, "a*": -1, "b*": 2, "C*": 2}, "sunlight_absorbed_by_an_opaque_piece_percent": 23, "daylight_through_a_10_nm_film_percent": 20, "width_of_hyperbolic_range_eV": 0.0, "absorption_of_a_small_sphere_in_water_um2_per_um3": {"400 to 700 nm": 12, "700 to 1350 nm": 2.5}, "mean_interband_ε2_from_800_to_2500_nm": 60}, "ground_state": {"method": "r²SCAN", "program": "dft", "energy_above_hull_meV_per_atom": 65, "magnetic_order": "none"}, "notes_on_the_results": {"notes": ["The free electrons' plasma energy is 5.69 eV (6.0 at 39° from a, 5.8 along b and 5.3 at 34° from c). The plasmon is given for light polarised in the direction in which the crystal conducts best. With the transitions between bands, the lowest plasmon lies at 9.83 eV, where that polarisation's ε₁ rises through zero and ε₂, with the free electrons' part, is 1.5.", "For light polarised in the direction in which the crystal conducts best, the ε₂ of the transitions between bands is already over 1 at 0.3 eV, the lowest energy that is looked at, so no onset is given. A clear window, in which it stays under 1 just above the plasmon, is looked for only where the plasmon lies under 5 eV.", "At 633 nm, depending on the polarisation, the reflectance runs from 72 to 81%, a contrast of 9 points.", "The absorption of a small sphere of it in water has no strong, clear peak between 0.5 and 5 eV, but rises to 157 μm² per μm³ by 5 eV. The sphere's plasmon needs ε₁ near −3.5 and a small ε₂."]}, "run_times": {"this_property": ["r²SCAN single point with independent-particle optics (11 atoms, 288 k-points, 144-point k-mesh for the optics, 157 bands, k·p interpolation between the k-points): 26 s on 16 vCPUs (AMD EPYC)."]}}